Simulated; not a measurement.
{"formula": "Li2TeS3", "space_group": "P2_1/c", "property": "electric field gradients and quadrupole couplings", "method": {"name": "r²SCAN", "program": "dft", "known_error": "In our tests on 74 crystals, 83 quadrupole couplings of various elements lay typically 10% from the measured ones, and within 25% four times in five, though small ones can be far off."}, "notes": ["The gradients are for atoms at rest. Vzz is the tensor's principal value of largest size. A coupling is the size of eQVzz/h, for the isotope's tabulated quadrupole moment Q (Stone, IAEA, INDC(NDS)-0833, 2021). A site's number counts its element's sites in the structure's order.", "Spin–orbit coupling is left out, which can move the gradients at and beside Te. In our tests it moved some heavy elements' by next to nothing, and Bi's in Bi₂Se₃ by over half.", "The remaining notes are on the crystal's structure and ground state.", "The gap in r²SCAN is typically 20 to 30% too narrow, by our tests."], "caution": "Some of these results are doubtful; see the notes after them.", "structure": {"cell": {"a": 5.434, "b": 11.554, "c": 7.893, "beta": 91.65}, "sites": [["Li", "4e", 0.2357, 0.0862, 0.37], ["Li", "4e", 0.258, 0.7273, 0.3548], ["Te", "4e", 0.2837, 0.0874, 0.8172], ["S", "4e", 0.2294, 0.2445, 0.6238], ["S", "4e", 0.2561, 0.5718, 0.1303], ["S", "4e", 0.2826, 0.599, 0.6368]], "relaxed_in": "r²SCAN", "starting_structure": "a calculated one from the Materials Project"}, "values": {"sites": {"Li1": {"Vzz_1e21_V_per_m2": 0.027, "asymmetry": 0.8, "Vzz_axis": "towards a neighbouring S", "isotope": "7Li", "quadrupole_coupling_size_MHz": 0.026, "highest_NQR_line_MHz": 0.014}, "Li2": {"Vzz_1e21_V_per_m2": 0.032, "asymmetry": 0.83, "Vzz_axis": "at 26° to its shortest bond (to S)", "isotope": "7Li", "quadrupole_coupling_size_MHz": 0.031, "highest_NQR_line_MHz": 0.017}, "Te": {"Vzz_1e21_V_per_m2": -31.1, "asymmetry": 0.01}, "S1": {"Vzz_1e21_V_per_m2": 19.8, "asymmetry": 0.01, "isotope": "33S", "quadrupole_coupling_size_MHz": 33.2, "highest_NQR_line_MHz": 16.6}, "S2": {"Vzz_1e21_V_per_m2": 20.3, "asymmetry": 0.02, "isotope": "33S", "quadrupole_coupling_size_MHz": 34.1, "highest_NQR_line_MHz": 17.1}, "S3": {"Vzz_1e21_V_per_m2": 19.8, "asymmetry": 0.06, "isotope": "33S", "quadrupole_coupling_size_MHz": 33.2, "highest_NQR_line_MHz": 16.6}}}, "ground_state": {"method": "r²SCAN", "program": "dft", "energy_above_hull_meV_per_atom": 0, "magnetic_order": "none"}, "notes_on_the_results": {"notes": ["Where the asymmetry is near 1, Vzz's sign and axis say little."]}, "run_times": {"this_property": ["r²SCAN single point with electric field gradients (24 atoms, 80 k-points): 12 s on 16 vCPUs (AMD EPYC)."]}}